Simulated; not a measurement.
{"formula": "MnO(SeO4)", "space_group": "C2/c", "property": "Raman spectrum", "method": {"name": "harmonic modes at Γ, from force constants by displacements in r²SCAN+U, and Raman tensors by perturbation theory in PBEsol, with Placzek's formula for a powder's areas at 532 nm and 300 K, off resonance", "program": "The DFT code, with our own scripts for the modes, their symmetries and their areas", "known_error": "In our tests on 11 magnets with a gap, ten of them with a U, half of 62 measured Raman lines were met within 1.2%, and nine in ten within 3.8%."}, "notes": ["Strongest means of largest area. Widths aren't calculated, and a narrow line may stand taller.", "At third order the DFT code takes a magnet only in a GGA without a U, whose gap is usually far too narrow, and the response may then be several times too large. So the lines' areas, the permittivity and any longitudinal frequency are unsettled, and nothing that rests on them counts as a value.", "Only a few kinds of bond are examined in naming a mode's motion, so it may also stretch others.", "Scattering by magnons is left out.", "The remaining notes are on the crystal's structure and ground state.", "In our tests on oxides, the gap in r²SCAN with a U missed measured ones by 0.5 eV on average, and was about as often too wide as too narrow.", "r²SCAN+U can choose the wrong magnetic order, or give one to a crystal that really has none."], "caution": "Some of these results are doubtful; see the notes after them.", "values": {"lines_allowed_by_symmetry": 18, "strongest_line_cm-1": null, "strongest_line_percent_of_area": null, "strongest_line_efficiency_1e-9_per_cm_per_sr": null, "total_efficiency_1e-9_per_cm_per_sr": null, "lines": [{"frequency_cm-1": 88, "symmetry": "Bg", "area_percent_of_strongest": null, "kinetic_energy_and_motion": "O 79%, Se 21%"}, {"frequency_cm-1": 144, "symmetry": "Bg", "area_percent_of_strongest": null, "kinetic_energy_and_motion": "O 67%, Se 33%"}, {"frequency_cm-1": 152, "symmetry": "Ag", "area_percent_of_strongest": null, "kinetic_energy_and_motion": "O 57%, Se 43%"}, {"frequency_cm-1": 201, "symmetry": "Bg", "area_percent_of_strongest": null, "kinetic_energy_and_motion": "Se 62%, O 38%"}, {"frequency_cm-1": 234, "symmetry": "Ag", "area_percent_of_strongest": null, "kinetic_energy_and_motion": "O 82%, Se 18%"}, {"frequency_cm-1": 309, "symmetry": "Bg", "area_percent_of_strongest": null, "kinetic_energy_and_motion": "O 93%"}, {"frequency_cm-1": 315, "symmetry": "Ag", "area_percent_of_strongest": null, "kinetic_energy_and_motion": "O 91%"}, {"frequency_cm-1": 317, "symmetry": "Bg", "area_percent_of_strongest": null, "kinetic_energy_and_motion": "O 88%"}, {"frequency_cm-1": 364, "symmetry": "Ag", "area_percent_of_strongest": null, "kinetic_energy_and_motion": "O 100%"}, {"frequency_cm-1": 432, "symmetry": "Ag", "area_percent_of_strongest": null, "kinetic_energy_and_motion": "O 90%"}, {"frequency_cm-1": 433, "symmetry": "Bg", "area_percent_of_strongest": null, "kinetic_energy_and_motion": "O 81%, Se 19%"}, {"frequency_cm-1": 487, "symmetry": "Ag", "area_percent_of_strongest": null, "kinetic_energy_and_motion": "O 98%"}, {"frequency_cm-1": 516, "symmetry": "Bg", "area_percent_of_strongest": null, "kinetic_energy_and_motion": "O 90%"}, {"frequency_cm-1": 787, "symmetry": "Bg", "area_percent_of_strongest": null, "kinetic_energy_and_motion": "O 94%"}, {"frequency_cm-1": 815, "symmetry": "Ag", "area_percent_of_strongest": null, "kinetic_energy_and_motion": "O 82%, Se 18%; stretches Se–O"}, {"frequency_cm-1": 816, "symmetry": "Bg", "area_percent_of_strongest": null, "kinetic_energy_and_motion": "O 81%, Se 19%; stretches Se–O"}, {"frequency_cm-1": 842, "symmetry": "Ag", "area_percent_of_strongest": null, "kinetic_energy_and_motion": "O 100%; stretches Se–O"}, {"frequency_cm-1": 905, "symmetry": "Bg", "area_percent_of_strongest": null, "kinetic_energy_and_motion": "O 88%; stretches Se–O"}], "optical_modes_by_where_symmetry_allows_them": {"Raman": "8Ag + 10Bg", "infrared": "10Au + 11Bu"}, "mean_electronic_permittivity_in_PBEsol": null}, "structure": {"cell": {"a": 6.434, "b": 8.359, "c": 6.822, "beta": 113.72}, "sites": [["Mn", "4a", 0, 0, 0], ["Se", "4e", 0, 0.3172, 0.25], ["O", "4e", 0, 0.9349, 0.25], ["O", "8f", 0.118, 0.2091, 0.1193], ["O", "8f", 0.1895, 0.4323, 0.4322]], "relaxed_in": "r²SCAN+U (U = 1.7 eV on Mn)", "starting_structure": "a calculated one from the Materials Project"}, "ground_state": {"method": "r²SCAN+U", "program": "dft", "energy_above_hull_meV_per_atom": 108, "magnetic_order": "antiferromagnetic"}, "notes_on_the_results": {"notes": ["By the unsettled areas, the line of largest area, at 787 cm⁻¹ and of symmetry Bg, has an efficiency of 141784 × 10⁻⁹ per cm and steradian, and 48% of the area of all the lines. Together, they have 296830 × 10⁻⁹ per cm and steradian.", "In the vibration at 787 cm⁻¹, with the largest move of an atom taken as 0.1 Å, the first-order changes of length include −0.04 to +0.04 Å for Se–O (1.65 Å long) and −0.10 to +0.10 Å for Mn–O (1.79 to 1.95 Å long, and changing most at 1.79).", "For the three strongest lines by the unsettled areas, the sites with at least 15% of the kinetic energy are: O1 (72%) in the Bg line at 787 cm⁻¹; Se (62%) and O3 (20%) in the Bg line at 201 cm⁻¹; Se (43%), O3 (32%) and O2 (25%) in the Ag line at 152 cm⁻¹. An element's sites are numbered in the structure's order.", "With a least direct gap of only 0.38 eV in PBEsol, the Raman strengths are rough, and in our test a gap of 1.2 eV gave ZnO the wrong strongest line. They grow fast as a gap narrows, so any error in the gap shows in them, and a laser of 2.33 eV that is near the real gap, or above it, gives other strengths, by resonance.", "A separate calculation of its harmonic spectrum, by frozen waves, found no imaginary mode at its own wavevectors."]}, "run_times": {"this_property": ["r²SCAN+U finite-difference Γ-point phonons with their ground state (14 atoms, 144 k-points, spin-polarised): 14 min on 16 vCPUs (AMD EPYC).", "PBEsol single point (14 atoms, 63 k-points, spin-polarised): 15 s on 4 vCPUs (Intel Xeon).", "PBEsol single point (14 atoms, 245 k-points, spin-polarised): 8 s on 16 vCPUs (AMD EPYC).", "PBEsol DFPT Raman tensors and χ⁽²⁾ with their ground state, 2 runs (14 atoms, spin-polarised): 71 min (180 k-points, 1,440-point k-mesh for the field's response in a reduced basis) and 2.0 h (100 k-points, 800-point k-mesh for the field's response in a reduced basis) on 32 vCPUs.", "PBEsol single point with band energies, 2 runs (14 atoms, 245 k-points, spin-polarised): 9 s (bands at 92 k-points) and 43 s (bands at 407 k-points) on 16 vCPUs.", "Together these used 106 vCPU-hours."]}}